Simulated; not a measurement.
{"material": "amorphous Si₄₀Ge₂₁Te₃₉", "nominal_atomic_percent": {"Ge": 21.0, "Si": 40.0, "Te": 39.0}, "how_its_cells_were_made": "A learned potential (a NEP) cooled 6 melts of about 100 atoms (starting temperature 1200 K) at 0.7 K/ps, under 0.3 GPa, and another, PET-MAD, annealed them. VASP, in r²SCAN+rVV10 without spin, then relaxed each glass's atoms and volume at 0 K. The melts were cooled under a load, which was chosen to bring six trial glasses near their measured densities. So fast a quench leaves more disorder than a real glass has, and the composition may really crystallise or unmix.", "cell": "Number 1 of 6. One cell's values scatter about the glass's.", "atoms_in_the_cell": {"Ge": 21, "Si": 40, "Te": 39}, "structure": {"method": "A learned potential's quench, last relaxed in r²SCAN+rVV10 by our DFT code.", "cubic_cell_side_angstrom": 14.231, "positions_angstrom": {"Ge": [[3.97, 12.43, 0.56], [4.13, 12.12, 10.37], [12.86, 12.04, 12.78], [2.08, 7.35, 2.02], [3.36, 13.58, 8.43], [5.96, 5.68, 13.45], [13.73, 4.42, 1.95], [6.95, 0.54, 10.41], [8.0, 10.71, 3.57], [5.6, 5.1, 1.71], [5.75, 14.13, 4.82], [13.44, 9.92, 2.2], [6.92, 11.72, 7.96], [5.54, 7.56, 2.16], [3.99, 10.16, 13.55], [10.02, 3.94, 0.55], [2.28, 14.17, 1.51], [7.75, 8.48, 2.59], [8.56, 2.48, 4.37], [9.3, 4.08, 12.41], [5.74, 8.43, 6.99]], "Si": [[12.21, 2.91, 0.92], [12.58, 3.08, 5.37], [12.89, 0.32, 9.89], [13.14, 1.1, 4.16], [12.04, 1.34, 11.76], [10.25, 6.18, 11.91], [9.56, 8.07, 1.04], [10.49, 2.79, 10.78], [9.13, 7.98, 12.92], [9.85, 4.5, 7.4], [12.92, 8.31, 12.17], [6.95, 4.07, 11.96], [11.06, 6.38, 9.7], [14.12, 12.7, 10.71], [1.2, 0.77, 3.65], [0.13, 1.34, 8.4], [1.22, 5.57, 5.43], [9.01, 1.49, 9.52], [13.56, 4.92, 4.28], [6.17, 12.25, 3.25], [3.77, 8.98, 1.44], [13.43, 2.56, 13.18], [3.25, 5.51, 0.96], [10.54, 6.04, 1.62], [10.37, 3.82, 5.19], [11.5, 4.12, 9.05], [1.98, 7.6, 4.39], [0.08, 8.03, 1.03], [12.75, 6.29, 0.89], [4.1, 9.78, 11.06], [11.12, 9.86, 1.31], [13.27, 3.33, 7.65], [8.04, 3.21, 8.08], [0.17, 13.66, 6.96], [2.52, 2.65, 3.33], [12.38, 6.15, 12.84], [1.74, 3.79, 1.43], [11.69, 10.03, 13.21], [10.29, 5.79, 3.92], [6.82, 7.83, 12.78]], "Te": [[0.26, 11.93, 0.7], [6.53, 4.68, 9.54], [5.83, 1.85, 12.38], [6.57, 12.41, 11.37], [0.29, 11.55, 8.45], [2.05, 12.88, 12.03], [8.22, 2.5, 1.75], [6.58, 10.02, 14.08], [12.31, 7.1, 4.69], [11.95, 0.67, 1.98], [9.5, 6.98, 7.82], [3.81, 11.09, 2.97], [12.65, 8.35, 9.68], [6.24, 8.56, 10.43], [10.81, 13.73, 12.96], [8.13, 6.81, 4.6], [10.7, 14.12, 8.47], [4.58, 10.85, 6.99], [6.51, 13.25, 0.92], [0.39, 5.48, 7.82], [1.7, 1.92, 13.83], [2.26, 8.64, 9.71], [2.3, 13.67, 5.51], [2.39, 1.76, 9.38], [3.72, 6.97, 8.09], [9.86, 11.88, 2.1], [5.84, 0.2, 7.97], [3.48, 5.91, 12.69], [1.05, 8.43, 12.95], [12.49, 13.21, 5.36], [4.55, 1.42, 2.42], [8.5, 14.18, 4.87], [14.05, 4.56, 11.74], [8.73, 10.74, 6.03], [0.66, 9.81, 4.6], [9.63, 10.21, 11.82], [6.6, 3.36, 5.97], [2.87, 3.68, 5.57], [4.53, 7.35, 4.7]]}}, "density": {"method": "The volume that VASP's r²SCAN+rVV10 gave after the learned potential's quench.", "known_error": "It was about 4% under the measured density in 32 chalcogenide glasses and films.", "g_per_cm3": 4.39}, "thermal_conductivity": {"method": "Calculated by the harmonic theory of Allen and Feldman, in r²SCAN+rVV10 without spin, by our plane-wave PAW DFT code. That relaxed the cell's atoms again at its volume, to 0.003 eV/Å, and found its force constants by perturbation theory, at 300 eV and Γ. They were interpolated to 4×4×4 wavevectors. The long-ranged forces of the Born charges are left out in this cell, where the filled and empty levels at that k-point, which may be a defect's, lie within 0.5 eV, and the levels there are smeared by 0.05 eV. A mode's diffusivity sums its couplings to the others by the heat flux, and we gave that sum's delta function a Gaussian's standard deviation of 0.5 meV, which is four spacings of the lower half of the modes. The modes have Bose–Einstein statistics, and the structure is frozen at every temperature. Anharmonicity, the long free paths of sound waves, any electrons' heat and a film's interfaces are left out.", "known_error": "It usually reads low, and it failed its check on changes. For about 35 chalcogenide glasses and films at room temperature, it gave a median of about 0.75 of the measured value, and 0.6 to 1.15 for eight in ten. Most bulk selenides read about 0.7, as did Ge₂Sb₂Te₅, the best-measured film, while one laboratory's films and two Te-rich glasses mostly read high. It followed the changes among bulk Ge–Ga–Se glasses, but among like tellurides it did worse than assuming none. Other temperatures are unchecked, and many such glasses soften or crystallise below 600 K.", "at_300_k_w_per_m_k": 0.159, "along_x_y_and_z_at_300_k_w_per_m_k": [0.158, 0.152, 0.167], "by_temperature_w_per_m_k": {"100 K": 0.137, "150 K": 0.148, "200 K": 0.154, "250 K": 0.157, "300 K": 0.159, "400 K": 0.161, "500 K": 0.162, "600 K": 0.162}}, "run_times": ["r²SCAN+rVV10 relaxation, perturbation theory and Allen–Feldman sums in our DFT code (100 atoms): 705 s on 16 vCPUs (AMD EPYC)."]}